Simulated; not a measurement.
{"formula": "CsRb(BH4)2", "space_group": "R-3m", "property": "spin–orbit splittings at the band edges", "method": {"name": "r²SCAN with spin–orbit coupling", "program": "dft", "known_error": "In our tests on 11 semiconductors with no atom heavier than tellurium, r²SCAN's split-off energies were typically 5% under the measured ones (in Carrier and Wei, arXiv:cond-mat/0403409), while its gaps are usually too narrow, and its spin splittings have had only one test against measurement (Sakano et al., arXiv:1205.3005)."}, "notes": ["The bands, and so the gap, were made self-consistent with spin–orbit coupling, with no atom moved.", "The crystal has an inversion, which with time reversal keeps every level twofold, so no band's spins are split.", "Coordinates of k are in the reciprocal axes of the conventional cell.", "The remaining notes are on the crystal's structure and ground state.", "The gap in r²SCAN is typically 20 to 30% too narrow, by our tests."], "structure": {"cell": {"a": 5.059, "c": 24.567}, "sites": [["Cs", "3a", 0, 0, 0], ["Rb", "3b", 0, 0, 0.5], ["B", "6c", 0, 0, 0.2454], ["H", "6c", 0, 0, 0.2954], ["H", "18h", 0.132, 0.868, 0.771]], "relaxed_in": "r²SCAN", "starting_structure": "a calculated one, made by putting other elements into a structure from the Materials Project or the Crystallography Open Database and relaxing it with the learned potential PET-OMat"}, "values": {"r²SCAN_gap_without_the_coupling_eV": 6.05, "r²SCAN_gap_with_the_coupling_eV": 6.04, "valence_top_at": "Γ", "conduction_bottom_at": "zone-boundary point k = (0, 0.5, 1)", "valence_spin_splitting_meV": 0, "valence_spin_splitting_coefficient_α_eV_Å": 0, "conduction_spin_splitting_meV": 0, "conduction_spin_splitting_coefficient_α_eV_Å": 0}, "ground_state": {"method": "r²SCAN", "program": "dft", "energy_above_hull_meV_per_atom": 2, "magnetic_order": "none"}, "notes_on_the_results": {"notes": ["Without the coupling, neither edge is a threefold level that lies clear of the other bands, so no split-off energy is given."]}, "run_times": {"this_property": ["r²SCAN+SOC single point with band energies (12 atoms, 49 k-points, with a search for the band edges over many further k-points): 3 s on 16 vCPUs (AMD EPYC)."]}}